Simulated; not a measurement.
{"formula": "Mg2RhPd2Zn5", "space_group": "P4/mbm", "property": "relaxed structure and formation energy", "method": {"name": "r²SCAN", "program": "dft", "known_error": "On alloys and other crystals with few anions or none in our tests, it missed measured formation enthalpies by 0.05 eV per atom and volumes by 1.5% on average. Its competing phases and elements may have used any of our builds. Put on one zero, their energies agreed within 0.13 meV per atom in nine of ten, but about one magnetic run in fifty ended in another state."}, "notes": ["A learned potential took the relaxation's first steps, and DFT finished it. No distortion of lower symmetry was looked for, except any that an order of spins or orbitals brings, so the crystal may be unstable against one.", "The hull is built from a list of measured and predicted phases of these elements, in the same method. Most of those were relaxed by a learned potential and then loosely by DFT, which in a few left the potential's cell as it was.", "In our tests the cohesive energies of 22 transition metals missed by 0.4 eV per atom on average, and a compound carries its elements' errors in proportion.", "The states at the Fermi level are averaged over about 0.1 eV.", "A label such as Zn1 counts that element's sites, in the structure's order.", "Our list of phases has no other structure of this formula, so none was compared."], "values": {"formation_energy_eV_per_atom": -0.412, "energy_above_hull_meV_per_atom": 72, "cohesive_energy_eV_per_atom": 2.85, "band_gap_eV": 0.0, "states_at_fermi_level_per_eV_per_atom": 0.32, "unenhanced_sommerfeld_coefficient_mJ_per_K2_per_mol_of_atoms": 0.76, "density_g_per_cm3": 7.45, "volume_Å3_per_atom": 15.41, "magnetic_order": "none", "dimensions_of_bonding": 3, "is_polar": false, "nearest_neighbours_Å": {"Pd–Zn": 2.5, "Mg–Pd": 2.54, "Zn–Zn": 2.57, "Rh–Zn": 2.67}, "neighbours": {"Mg": "3 Pd (1 at 2.54 and 2 at 2.67 Å), 10 Zn (2 at 2.93, 4 at 3.02 and 4 at 3.13 Å) and 2 Rh at 3.28 Å", "Rh": "8 Zn at 2.67 Å and 4 Mg at 3.28 Å", "Pd": "6 Zn (2 at 2.50 and 4 at 2.59 Å) and 3 Mg (1 at 2.54 and 2 at 2.67 Å)", "Zn1": "4 Pd at 2.50 Å, 4 Zn at 2.78 Å and 4 Mg at 2.93 Å", "Zn2": "4 Zn (2 at 2.57, 1 at 2.78 and 1 at 3.00 Å), 2 Pd at 2.59 Å, 2 Rh at 2.67 Å and 4 Mg (2 at 3.02 and 2 at 3.13 Å)"}, "shortest_distances_of_other_pairs_Å": {"Pd–Pd": 3.1, "Rh–Pd": 3.51, "Mg–Mg": 3.92, "Rh–Rh": 3.92}, "lowest_mixture_of_other_formulas": [{"formula": "RhZn3", "space_group": "I4/mmm", "share_of_atoms": 0.32, "formation_energy_eV_per_atom": -0.386, "structure_is_from": "Alexandria"}, {"formula": "MgPd2Zn", "space_group": "P4/mmm", "share_of_atoms": 0.32, "formation_energy_eV_per_atom": -0.67, "structure_is_from": "OQMD"}, {"formula": "Mg2PdZn3", "space_group": "R-3m", "share_of_atoms": 0.24, "formation_energy_eV_per_atom": -0.409, "structure_is_from": "Alexandria"}, {"formula": "Mg2RhZn3", "space_group": "R-3m", "share_of_atoms": 0.12, "formation_energy_eV_per_atom": -0.399, "structure_is_from": "Alexandria"}], "energy_above_that_mixture_meV_per_atom": 72}, "structure": {"cell": {"a": 8.87, "c": 3.919}, "sites": [["Mg", "4g", 0.1736, 0.6736, 0], ["Rh", "2a", 0, 0, 0], ["Pd", "4g", 0.3765, 0.8765, 0], ["Zn", "2c", 0, 0.5, 0.5], ["Zn", "8j", 0.0678, 0.1935, 0.5]], "relaxed_in": "r²SCAN", "before_relaxation": {"source": "a calculated one from the Alexandria database", "space_group": "P4/mbm", "cell": {"a": 8.897, "c": 4.022}, "sites": [["Mg", "4g", 0.1737, 0.6737, 0], ["Rh", "2a", 0, 0, 0], ["Pd", "4g", 0.3768, 0.8768, 0], ["Zn", "2c", 0, 0.5, 0.5], ["Zn", "8j", 0.0694, 0.1943, 0.5]]}}, "notes_on_the_results": {"notes": ["The formation energy is relative to hcp Mg, fcc Rh, fcc Pd (ferromagnetic in r²SCAN, unlike the real metal; the moments lower that metal by about 10 meV per Pd atom) and hcp Zn.", "No lower state came from starting with parallel or opposed spins."]}, "run_times": {"relaxation_and_ground_state": ["The learned potential PET-MAD, first guess at the structure, which DFT may not use (20 atoms): 11 s on 4 vCPUs (AMD EPYC).", "r²SCAN single point, 6 runs (20 atoms): from 22 s (96 k-points, light settings) to 44 s (108 k-points, spin-polarised, light settings) on 4 vCPUs (Intel Xeon), summing to 3.5 min.", "r²SCAN single point, 5 runs: from 12 s (20 atoms, 108 k-points, spin-polarised, light settings) to 42 s (40 atoms, 48 k-points, spin-polarised, light settings) on 16 vCPUs (Intel Xeon), summing to 2.2 min.", "r²SCAN relaxation, 2 runs (20 atoms, 5 steps): 19 s (126 k-points) and 23 s (288 k-points) on 16 vCPUs (Intel Xeon).", "r²SCAN single point with band energies (20 atoms, 160 k-points, bands at 103 k-points): 24 s on 16 vCPUs (Intel Xeon).", "Together these used 67 vCPU-minutes."]}}